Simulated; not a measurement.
{"formula": "SrAl2Te4", "space_group": "I422", "property": "lattice thermal conductivity", "of": {"temperature_K": 600}, "method": {"name": "the phonons' Boltzmann equation with three-phonon, four-phonon and isotope scattering, and wave-like tunnelling between branches, on forces from r²SCAN+rVV10", "program": "The DFT code, phono3py 4.13 and FourPhonon 1.3, with our own scripts for the force constants", "known_error": "In our test of r²SCAN near 300 K on 44 crystals that are bonded in three dimensions, it lay typically 13% above single crystals' measured values and 50% above polycrystals', and one in ten was off by a factor of 2."}, "notes": ["The crystal is taken as perfectly ordered, and any mixing of its elements on one kind of site, as in a solid solution, would usually lower the conductivity, and greatly if their masses differ widely.", "The conductivity is a mean over directions, for the perfect lattice as it is at 0 K, whether or not that survives to this temperature.", "The force constants were fitted to the forces in 148 randomly displaced supercells, with Born charges found by perturbation theory with r²SCAN.", "The strongest bonds set the cubic forces' share, which says little of a loosely held atom.", "The carriers' medians are weighted by the heat that each mode carries, and that of the free path needn't be the product of the other two. These medians follow whichever modes still carry the heat, so more scattering can raise them.", "The carriers' speed along a direction is only its part that way, and the figures that name no direction are of the mean.", "Branches are counted from the lowest at each wavevector.", "The phonons' mesh has 1,782 wavevectors, and a listed mode's share of the heat is that of all its equivalent wavevectors together. The modes nearest Γ also stand for the longer waves that the mesh misses, so their shares, and those of the lowest frequencies, depend on the mesh. The four-phonon rates are sampled at random, so the lifetime and share of a mode that is scattered mostly that way can be far off.", "Tunnelling between branches is in the conductivity, and is left out of the shares of the heat and of the medians.", "Wavevectors q are in the reciprocal axes of the conventional cell.", "The values leave out spin–orbit coupling.", "The remaining notes are on the crystal's structure and ground state.", "The gap in r²SCAN+rVV10 is typically 20 to 30% too narrow, by our tests.", "With spin–orbit coupling a gap in r²SCAN+rVV10 is usually too narrow, so it needn't be nearer the real one than the gap without."], "caution": "The crystal's structure or ground state is in some doubt; see the notes after the results.", "structure": {"cell": {"a": 8.312, "c": 6.688}, "sites": [["Sr", "2a", 0, 0, 0], ["Al", "4c", 0, 0.5, 0], ["Te", "8j", 0.1727, 0.6727, 0.25]], "relaxed_in": "r²SCAN+rVV10", "starting_structure": "a calculated one from the Materials Project"}, "values": {"conductivity_W_per_m_K": 0.85, "conductivity_by_axis_W_per_m_K": {"a": 0.54, "b": 0.54, "c": 1.4}, "isotopically_pure_conductivity_W_per_m_K": 0.85, "conductivity_in_100_nm_grains_W_per_m_K": 0.74, "conductivity_by_axis_within_one_100_nm_grain_W_per_m_K": {"a": 0.47, "b": 0.47, "c": 1.3}, "frequency_below_which_heat_is_carried_in_100_nm_grains_cm-1": {"50%": 45, "90%": 306}, "percent_of_heat_by_the_lowest_three_branches_in_100_nm_grains": 58, "lattice_thermal_diffusivity_mm2_per_s": 0.68, "isochoric_heat_capacity_MJ_per_m3_K": 1.24, "heat_carriers": {"median_free_path_nm": 6.9, "median_speed_km_per_s": 1.7, "median_lifetime_ps": 4.8, "percent_of_heat_capacity_that_carries_half_the_heat": 2.3}, "heat_carriers_along_the_best_direction": {"median_speed_km_per_s": 1.5, "median_lifetime_ps": 3.8, "percent_of_heat_capacity_that_carries_half_the_heat": 2.5}, "heat_carriers_along_the_worst_direction": {"median_speed_km_per_s": 1.2, "median_lifetime_ps": 5.6, "percent_of_heat_capacity_that_carries_half_the_heat": 0.77}, "frequency_below_which_heat_is_carried_cm-1": {"50%": 41, "90%": 302}, "percent_of_heat_by_frequency_cm-1": {"0 to 50": 60, "50 to 100": 24, "100 to 150": 3, "150 to 200": 0, "200 to 250": 0, "250 to 300": 3, "300 to 350": 9, "over 350": 1}, "percent_of_heat_by_branch": {"1": 17, "2": 23, "3": 23, "4": 7, "5": 2, "6": 2, "7 to 21": 25}, "modes_that_carry_the_most_heat": [{"branch": 3, "at": "q = (0, 0, 1/11)", "equivalent_wavevectors": 2, "frequency_cm-1": 18, "speed_km_per_s": 4.0, "lifetime_ps": 46, "percent_of_heat": 3.8}, {"branch": 3, "at": "q = (1/9, 0, 1/11)", "equivalent_wavevectors": 8, "frequency_cm-1": 23, "speed_km_per_s": 3.6, "lifetime_ps": 11, "percent_of_heat": 2.5}, {"branch": 3, "at": "q = (1/9, 0, 0)", "equivalent_wavevectors": 4, "frequency_cm-1": 13, "speed_km_per_s": 2.9, "lifetime_ps": 20, "percent_of_heat": 1.7}, {"branch": 1, "at": "q = (1/9, 0, 1/11)", "equivalent_wavevectors": 8, "frequency_cm-1": 13, "speed_km_per_s": 1.9, "lifetime_ps": 24, "percent_of_heat": 1.6}, {"branch": 2, "at": "q = (1/9, 0, 0)", "equivalent_wavevectors": 4, "frequency_cm-1": 9, "speed_km_per_s": 2.1, "lifetime_ps": 36, "percent_of_heat": 1.6}, {"branch": 2, "at": "q = (1/9, 1/9, 1/11)", "equivalent_wavevectors": 8, "frequency_cm-1": 16, "speed_km_per_s": 2.0, "lifetime_ps": 24, "percent_of_heat": 1.6}, {"branch": 3, "at": "q = (1/9, 1/9, 1/11)", "equivalent_wavevectors": 8, "frequency_cm-1": 27, "speed_km_per_s": 3.4, "lifetime_ps": 7.3, "percent_of_heat": 1.3}, {"branch": 2, "at": "q = (1/9, 0, 1/11)", "equivalent_wavevectors": 8, "frequency_cm-1": 13, "speed_km_per_s": 2.0, "lifetime_ps": 17, "percent_of_heat": 1.2}], "heat_capacity_weighted_anharmonic_linewidth_percent_of_frequency": 3.3, "cubic_forces_at_classical_thermal_displacements_percent_of_harmonic": 26, "four_phonon_percent_of_heat_carrying_phonons_scattering": 20, "tunnelling_percent_of_conductivity": 13}, "ground_state": {"method": "r²SCAN+rVV10", "program": "dft", "energy_above_hull_meV_per_atom": 13, "magnetic_order": "none"}, "notes_on_the_results": {"notes": ["The conductivity would be 33% higher without four-phonon scattering, and unchanged in the relaxation-time approximation.", "Our own correction for the longest sound waves, which phono3py's mesh samples poorly, gives 7% of the conductivity.", "The grains' walls are taken to scatter every phonon. The conductivity in grains includes 0.11 W/(m K) of tunnelling, which was calculated again with the walls' scattering added to the modes' widths. The values by axis within one grain include tunnelling.", "Tunnelling isn't calculated again for the mean values without four-phonon scattering and with one isotope of each element, but is held at 0.11 W/(m K).", "By the fitted force constants, the lowest optical mode at Γ is 40 cm⁻¹, with 56% of its kinetic energy on Te and 43% on Sr; and the lowest mode of the waves that double the cell, at q = (1/2, 1/2, 0), is 37 cm⁻¹, moving the atoms mostly perpendicular to c, with 90% of its kinetic energy on Te. Under 40 cm⁻¹ the fit can be off by tens of cm⁻¹, and can hide a weak instability. A mode can be low because its atoms are heavy, so these shares needn't show which atom is held most loosely.", "A separate calculation of its harmonic spectrum, by frozen waves, found no imaginary mode at its own wavevectors.", "The remaining notes are on the crystal's structure and ground state.", "The crystal lies 13 meV per atom above another structure of this formula, one built by analogy with a form of BaAl₂Te₄, in space group P4/nbm."]}, "run_times": {"this_property": ["Drawing of randomly displaced supercells: 1 s on 4 vCPUs (AMD EPYC).", "r²SCAN+rVV10 single point, 108 runs: from 6 s (28 atoms, 9 k-points) to 21 s (35 atoms, 18 k-points) on 16 vCPUs (AMD EPYC), summing to 18 min.", "r²SCAN+rVV10 single point, 44 runs: from 16 s (21 atoms, 9 k-points) to 23 s (21 atoms, 12 k-points) on 4 vCPUs (AMD EPYC), summing to 14 min.", "r²SCAN DFPT permittivity and Born charges with their ground state (7 atoms, 4×4×4 k-mesh, further k-points of its own for the field's response): 40 s on 4 vCPUs (Intel Xeon).", "phono3py and FourPhonon, phonon Boltzmann transport with three-phonon scattering and randomly sampled four-phonon processes, after a fit of force constants to given forces (7 atoms, 1,782 three-phonon q-points): 2.6 min on 16 vCPUs (Intel Xeon).", "Together these used 6.6 vCPU-hours."]}}